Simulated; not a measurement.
{"formula": "Pd2BiSb", "space_group": "P-6m2", "property": "Mössbauer parameters", "of": {"nucleus": "121Sb"}, "method": {"name": "r²SCAN", "program": "dft", "known_error": "In our tests its isomer shifts missed 16 measured ones by 0.5 mm/s on average, and its quadrupole couplings missed 83 measured ones of various elements, three of them Sb's, by 10% in the median."}, "notes": ["The parameters are for atoms at rest. Velocities are for the γ ray of 37.13 keV. The coupling is eQVzz, for the ground level's tabulated quadrupole moment Q of −543 mb (Stone, IAEA, INDC(NDS)-0833, 2021).", "The isomer shift is against InSb, from the density at the nucleus by a straight line that is fitted to the measured shifts of 16 sites. In our tests that line put InSb itself at +0.47 mm/s, and not at zero. How well it ranks similar crystals hasn't been tested.", "Spin–orbit coupling is left out, which can move the gradients at and beside Bi and Sb. In our tests it moved some heavy elements' by next to nothing, and Bi's in Bi₂Se₃ by over half."], "caution": "Some of these results are doubtful; see the notes after them.", "structure": {"cell": {"a": 4.18, "c": 5.723}, "sites": [["Pd", "2g", 0, 0, 0.257], ["Bi", "1c", "1/3", "2/3", 0], ["Sb", "1f", "2/3", "1/3", 0.5]], "relaxed_in": "r²SCAN", "starting_structure": "a calculated one from the Alexandria database"}, "values": {"sites": {"Sb": {"isomer_shift_mm_per_s": -0.96, "quadrupole_coupling_mm_per_s": -0.98, "Vzz_1e21_V_per_m2": 2.23, "asymmetry": 0, "Vzz_axis": "along c"}}}, "ground_state": {"method": "r²SCAN", "program": "dft", "energy_above_hull_meV_per_atom": 12, "magnetic_order": "none"}, "notes_on_the_results": {"notes": ["At Sb, a coarser mesh of k-points changes the quadrupole coupling by 0.05 mm/s.", "By Löwdin's projections, Sb's valence shell holds 1.72 s and 3.28 p electrons, of which the p orbital along the axis of Vzz holds 1.09 electrons, and the two across it 1.10 each on average. These counts move charge from anions to cations, so they compare only between sites with like neighbours, and to about 0.03 electron. In our tests an imbalance of under 0.2 electron followed the gradient poorly. In a few test crystals an s electron was worth about −19 mm/s of shift, and a p electron +1.", "The remaining notes are on the crystal's structure and ground state.", "The crystal's relaxation moved far from the starting structure.", "The crystal's relaxation began in space group Pmn2_1 with 8 atoms in the primitive cell, and ended within 0.03 Å of the higher symmetry of space group P-6m2.", "The crystal lies 12 meV per atom above another structure of this formula, one from Alexandria in space group Pbcm."]}, "run_times": {"this_property": ["r²SCAN single point with electric field gradients (4 atoms, 14,580 k-points): 18 s on 16 vCPUs (Intel Xeon).", "r²SCAN single point with electric field gradients (4 atoms, 5,600 k-points): 48 s on 4 vCPUs (Intel Xeon).", "r²SCAN single point (4 atoms, 3,072 k-points): 45 s on 4 vCPUs (Intel Xeon).", "Together these used 11 vCPU-minutes."]}}